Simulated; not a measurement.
{"formula": "GeO2", "space_group": "P3_121", "property": "a dopant's or impurity's charge states, levels and formation energy", "of": {"defect": "Na on Ge's site"}, "series": ["Guests on Ge's site in GeO2 (P3_121)", "Na on Ge's site in different crystals"], "results": {"r²SCAN": {"method": {"name": "r²SCAN supercell at one k-point, searched from several starting structures in PBEsol, corrected for its size, and set against HSE06's band edges", "program": "VASP 6.6.1 for the supercells and the alignment of the band edges, and our DFT code for the host's permittivities, gap in HSE06 and competing phases, with our own scripts for the search, the relaxations and the size correction", "known_error": "As it's run here, against 16 measured levels of s and p elements on a site (12 in Si or Ge), this method was 0.09 eV off on average, or 7% of the gap (34% at worst), where guessing mid-gap is 31% off. That passed our mark. It gave no value for 2 more. The tests of the method as it's run here weren't blind: the calculation, and our rules for which values count, were refined after results on those cases had been seen, though nothing was fitted to them. Formation energies were checked only for 8 interstitial 3d metals in Si, and were 0.43 eV (16%) from measured ones on average, and mostly too low.", "formation_energies": "They are VASP's, and aren't shifted to our DFT code's, since no repeat in that code gave one. Only one of the host's elements is set by our DFT code's formation energy of the host. VASP's PAW files here are lighter, and on 247 binary compounds such files' formation energies differed from our DFT code's by 2% on average, but by up to 0.6 eV an ion in oxides."}, "values": {"stable_charges": null, "transition_levels": null, "formation_energy_with_fermi_level_at_valence_band_top_eV": null, "formation_energy_with_fermi_level_in_mid_gap_eV": null}}, "HSE06": {"method": {"name": "HSE06 supercell at one k-point, with the atoms relaxed from where r²SCAN left them after a search in PBEsol, and also from where the other hybrid did, and corrected for its size", "program": "Our DFT code, after the semilocal runs in VASP 6.6.1, with our own scripts for the search, the relaxations and the size correction", "known_error": "As it's run here, against 18 measured levels of s and p elements on a site (13 in Si or Ge), this method was 0.08 eV off on average, or 9% of the gap (36% at worst), and mostly too high, where guessing mid-gap is 32% off. That passed our mark. The tests of the method as it's run here weren't blind: the calculation, and our rules for which values count, were refined after results on those cases had been seen, though nothing was fitted to them."}, "values": {"stable_charges": null, "transition_levels": null}}, "DD-RSH-CAM": {"method": {"name": "DD-RSH-CAM supercell at one k-point, with the atoms relaxed from where r²SCAN left them after a search in PBEsol, and also from where the other hybrid did, and corrected for its size", "program": "Our DFT code, after the semilocal runs in VASP 6.6.1, with our own scripts for the search, the relaxations and the size correction", "known_error": "As it's run here, against 16 measured levels of s and p elements on a site (13 in Si or Ge), this method was 0.10 eV off on average, or 10% of the gap (42% at worst), and mostly too high, where guessing mid-gap is 31% off. That passed our mark. It gave no value for 2 more. The tests of the method as it's run here weren't blind: the calculation, and our rules for which values count, were refined after results on those cases had been seen, though nothing was fitted to them."}, "values": {"stable_charges": null, "transition_levels": null}}}, "explaining_quantities": {"about": "These are for the first supercell, and the charges that came out stable, except those whose energy is only an estimate. Each functional relaxes from the last one's structure, and stops once it's predicted to gain under 8 meV more (16 in r²SCAN, after its first step), so distances may be a few hundredths of an Å off its own minimum, or still the last one's. One k-point can split bonds that should be equal, by as much as 6% for a soft centre in a narrow gap, and so a splitting of that size doesn't show a real distortion. A guest's move off its site may be false too. Orbitals are Kohn–Sham ones at the supercell's one k-point, which misses the band edges, and count from that functional's own valence-band top with no correction for the cell's charge, so they aren't transition levels. The nearest atoms needn't all be bonded.", "host_band_edges_on_r²SCAN's_structure_with_the_mean_potentials_aligned": {"r²SCAN": {"valence_band_top_eV": 0.0, "conduction_band_bottom_eV": 4.24}, "HSE06": {"valence_band_top_eV": -0.88, "conduction_band_bottom_eV": 4.61}}, "r²SCAN": {"moments_and_shares": "within VASP's atomic spheres", "nearest_atoms_of_the_replaced_atom_Å": {"O": [1.76, 1.76, 1.77, 1.77]}, "by_charge": {"+3": {"is_settled": false, "nearest_atoms_Å": {"O": [2.18, 2.28, 2.3, 2.37, 2.6]}, "guest_off_its_site_Å": 2.29, "largest_move_of_a_host_atom_Å": 1.76, "the_cell's_moment_μB": 2, "moment_on_the_guest_μB": 0.0, "highest_filled_orbital": {"eV": 0.76, "percent_on_the_guest": 0}, "lowest_empty_orbital": {"eV": 2.41, "percent_on_the_guest": 0}}, "+2": {"is_settled": false, "nearest_atoms_Å": {"O": [2.16, 2.28, 2.31, 2.43]}, "guest_off_its_site_Å": 2.05, "largest_move_of_a_host_atom_Å": 1.76, "the_cell's_moment_μB": 1, "moment_on_the_guest_μB": 0.0, "highest_filled_orbital": {"eV": 2.45, "percent_on_the_guest": 0}, "lowest_empty_orbital": {"eV": 3.87, "percent_on_the_guest": 0}}, "-1": {"is_settled": false, "nearest_atoms_Å": {"O": [2.34, 2.35, 2.46, 2.78]}, "guest_off_its_site_Å": 1.25, "largest_move_of_a_host_atom_Å": 1.05, "the_cell's_moment_μB": 0, "highest_filled_orbital": {"eV": 0.84, "percent_on_the_guest": 0}, "lowest_empty_orbital": {"eV": 4.41, "percent_on_the_guest": 0}}, "-3": {"is_settled": false, "nearest_atoms_Å": {"O": [2.3, 2.31, 2.36, 2.37]}, "guest_off_its_site_Å": 0.25, "largest_move_of_a_host_atom_Å": 0.84, "the_cell's_moment_μB": 0, "highest_filled_orbital": {"eV": 0.73, "percent_on_the_guest": 0}, "lowest_empty_orbital": {"eV": 4.39, "percent_on_the_guest": 0}}}}, "HSE06": {"moments_and_shares": "Hirshfeld's and Voronoi's, in our DFT code", "nearest_atoms_of_the_replaced_atom_Å": {"O": [1.74, 1.74, 1.74, 1.74]}, "by_charge": {"+3": {"is_settled": false, "nearest_atoms_Å": {"O": [2.19, 2.27, 2.38, 2.68]}, "guest_off_its_site_Å": 2.14, "largest_move_of_a_host_atom_Å": 1.63, "the_cell's_moment_μB": 0, "highest_filled_orbital": {"eV": 1.11, "percent_on_the_guest": 0}, "lowest_empty_orbital": {"eV": 3.85, "percent_on_the_guest": 1}}, "+2": {"is_settled": false, "nearest_atoms_Å": {"O": [2.15, 2.23, 2.32, 2.44]}, "guest_off_its_site_Å": 1.96, "largest_move_of_a_host_atom_Å": 1.94, "the_cell's_moment_μB": 1, "moment_on_the_guest_μB": 0.0, "highest_filled_orbital": {"eV": 2.61, "percent_on_the_guest": 1}, "lowest_empty_orbital": {"eV": 4.64, "percent_on_the_guest": 1}}, "-1": {"is_settled": false, "nearest_atoms_Å": {"O": [2.33, 2.35, 2.52, 2.56, 2.88]}, "guest_off_its_site_Å": 1.27, "largest_move_of_a_host_atom_Å": 1.09, "the_cell's_moment_μB": 0, "highest_filled_orbital": {"eV": 0.91, "percent_on_the_guest": 1}, "lowest_empty_orbital": {"eV": 6.08, "percent_on_the_guest": 1}}, "-3": {"is_settled": false, "nearest_atoms_Å": {"O": [2.19, 2.19, 2.37, 2.37]}, "guest_off_its_site_Å": 0.27, "largest_move_of_a_host_atom_Å": 0.74, "the_cell's_moment_μB": 0, "highest_filled_orbital": {"eV": 1.58, "percent_on_the_guest": 1}, "lowest_empty_orbital": {"eV": 6.12, "percent_on_the_guest": 0}}}}, "DD-RSH-CAM": {"moments_and_shares": "Hirshfeld's and Voronoi's, in our DFT code", "nearest_atoms_of_the_replaced_atom_Å": {"O": [1.71, 1.71, 1.72, 1.72]}, "by_charge": {"+3": {"is_settled": false, "nearest_atoms_Å": {"O": [2.2, 2.27, 2.41, 2.45, 2.47, 2.72]}, "guest_off_its_site_Å": 2.15, "largest_move_of_a_host_atom_Å": 1.7, "the_cell's_moment_μB": 0, "highest_filled_orbital": {"eV": 0.88, "percent_on_the_guest": 0}, "lowest_empty_orbital": {"eV": 7.54, "percent_on_the_guest": 1}}, "+2": {"is_settled": false, "nearest_atoms_Å": {"O": [2.15, 2.17, 2.31, 2.45]}, "guest_off_its_site_Å": 1.89, "largest_move_of_a_host_atom_Å": 2.28, "the_cell's_moment_μB": 1, "moment_on_the_guest_μB": 0.0, "highest_filled_orbital": {"eV": 3.02, "percent_on_the_guest": 1}, "lowest_empty_orbital": {"eV": 7.73, "percent_on_the_guest": 1}}, "-1": {"is_settled": false, "nearest_atoms_Å": {"O": [2.34, 2.36, 2.5, 2.54]}, "guest_off_its_site_Å": 1.23, "largest_move_of_a_host_atom_Å": 1.14, "the_cell's_moment_μB": 0, "highest_filled_orbital": {"eV": 1.04, "percent_on_the_guest": 1}, "lowest_empty_orbital": {"eV": 8.9, "percent_on_the_guest": 1}}, "-3": {"is_settled": false, "nearest_atoms_Å": {"O": [2.17, 2.17, 2.39, 2.4]}, "guest_off_its_site_Å": 0.31, "largest_move_of_a_host_atom_Å": 0.8, "the_cell's_moment_μB": 0, "highest_filled_orbital": {"eV": 1.85, "percent_on_the_guest": 1}, "lowest_empty_orbital": {"eV": 8.96, "percent_on_the_guest": 1}}}}}, "structure": {"host": {"relaxed_in": "r²SCAN", "relaxed_by": "our DFT code", "cell": {"a": 4.988, "c": 5.674}, "sites": [["Ge", "3a", 0.4511, 0, "1/3"], ["O", "6c", 0.093, 0.6968, 0.4232]], "starting_structure": "a measured one from the Crystallography Open Database"}, "defect_in_r²SCAN": {"supercell_vectors_Å": [[-4.988, -8.639, 0.0], [-9.975, 0.0, 0.0], [0.0, 0.0, -11.349]], "the_16_nearest_atoms_from_the_guest_by_charge_Å": {"+3, not settled": [["O", -0.98, -1.65, -1.05], ["O", -0.28, 1.76, 1.42], ["O", 2.26, 0.2, 0.43], ["O", -1.79, -1.05, 1.15], ["O", -0.93, 1.68, -1.75], ["O", -0.87, -0.85, 2.46], ["O", 1.54, 0.52, -2.23], ["Ge", 2.46, 1.31, -0.94], ["Ge", -0.25, 0.78, 2.9], ["Ge", 0.01, 0.83, -3.02], ["O", -2.95, -0.65, 1.19], ["O", 1.7, 2.81, -0.45], ["Ge", 0.77, 3.15, 1.01], ["Ge", -0.16, -3.25, -1.07], ["O", -0.62, -0.77, -3.38], ["O", 1.5, -2.82, -1.49]], "+2, not settled": [["O", -1.02, -1.75, -0.75], ["O", -0.02, 1.83, 1.36], ["O", -0.25, -0.92, 2.1], ["O", 2.41, 0.2, 0.26], ["O", -0.71, 1.74, -1.95], ["Ge", 0.14, 0.6, 2.73], ["O", -1.93, -2.01, 0.7], ["O", 1.76, 0.51, -2.44], ["Ge", 2.63, 1.3, -1.11], ["Ge", 0.21, 0.83, -3.19], ["Ge", -0.1, -3.22, -1.1], ["O", -3.02, -1.49, 0.6], ["Ge", 0.99, 3.16, 0.86], ["O", 1.89, 2.82, -0.63], ["O", 1.54, -2.74, -1.62], ["O", -0.5, -0.75, -3.49]], "-1, not settled": [["O", -0.2, -2.27, 0.53], ["O", -0.17, 2.32, -0.34], ["O", 2.37, -0.1, -0.64], ["O", 2.37, 0.14, 0.82], ["O", -0.58, -1.55, -2.24], ["O", -0.6, 1.6, 2.45], ["O", -2.71, -0.35, -1.23], ["O", -2.74, 0.4, 1.45], ["Ge", 0.33, 2.8, -1.97], ["Ge", -2.24, -1.97, -1.78], ["Ge", 0.31, -2.75, 2.15], ["Ge", -2.25, 2.02, 1.98], ["O", -0.42, 1.77, -3.22], ["Ge", 2.99, -1.76, -1.32], ["Ge", 2.97, 1.8, 1.51], ["Ge", -3.81, 0.03, 0.1]], "-3, not settled": [["O", -1.47, -1.76, 0.25], ["O", -1.47, 1.76, -0.23], ["O", 1.45, 0.15, -1.86], ["O", 1.45, -0.15, 1.87], ["O", 1.63, -2.43, -0.67], ["O", 1.62, 2.44, 0.69], ["Ge", -0.91, 2.64, -1.64], ["Ge", -0.9, -2.63, 1.65], ["O", -1.23, -1.94, -2.31], ["O", -1.24, 1.93, 2.33], ["Ge", 1.92, -1.5, -2.19], ["Ge", 1.92, 1.51, 2.2], ["O", 0.83, 2.69, -2.08], ["O", 0.83, -2.68, 2.1], ["O", -3.49, -0.57, -1.33], ["O", -3.49, 0.57, 1.34]]}}}, "notes": {"on all the methods": ["Charges from +3 to −3 were calculated, in a supercell of 72 atoms whose images lie 10.0 Å apart. There, at one mean-value k-point, away from Γ, VASP relaxed 42 defect structures with PBEsol, and then, with r²SCAN, the best at each charge that the defect held. A relaxation stops, often at its first step in the second functional, once it is predicted to gain under 4 meV more in the first or 8 meV in the second (16 after its first step), and that gain is counted. One that runs out of steps may have up to 50 meV left. The size correction (after Kumagai and Oba) uses a static permittivity of 5.9 to 6.0 by axis.", "Only the nearest neighbours are listed, so longer bonds may be left out.", "Every value leaves out spin–orbit coupling, which in r²SCAN hardly changes the host's gap.", "The host was relaxed with its symmetry kept. On a coarser k-mesh that both codes took, VASP's gap with the supercell's PAW files differs from our DFT code's in HSE06 by −0.032 eV (−0.6%), and in DD-RSH-CAM by −0.039 eV (−0.5%).", "DD-RSH-CAM's share of exact exchange comes from the electronic permittivity in r²SCAN, and wasn't made self-consistent. Fitted to the screening in the random-phase approximation on r²SCAN's bands, its inverse range is 1.37 Å⁻¹.", "The search can miss a lower structure. In the quickest 59 settled defects of a random sample, twelve further random starting structures at each charge that they held lowered the least energy at some Fermi level by over 0.1 eV in 8, in r²SCAN's first supercell, and by up to 1.3 eV (26% of that gap). This record's search had no such random structures.", "To scale any error here, 0.1 eV is 1.8% of this crystal's gap in HSE06. The tests and other runs of ours that the methods' notes cite mostly used earlier builds of the programs."], "on r²SCAN": ["The band edges are HSE06's, by our DFT code, 5.5 eV apart, with the top placed by VASP. Aligned by the mean electrostatic potential, HSE06's valence-band top lies 0.88 eV below r²SCAN's, and its conduction-band bottom 0.37 eV above r²SCAN's, whose gap is 4.24 eV with the supercell's settings. Unless it is said below, a deep level stays put while those edges move, so its depth changes by that edge's shift.", "The defect's levels aren't settled, since at a charge of +1 a rearrangement reached the far half of the cell. Started from the same rearrangement, the perfect supercell gains nothing that matters in PBEsol, so the rearrangement is the defect's own, and reaches too far for this cell.", "The study goes on without counting those runs of the defect, so none of the numbers below is settled. It takes more than one electron at once (negative U), and there the charge +1 lies 0.94 eV higher and 0 lies 0.16 eV higher. (−1/−3) lies 3.52 eV above the valence-band top and 1.96 eV below the conduction-band bottom. It takes more than one electron at once (negative U), and there the charge −2 lies 0.23 eV higher.", "At a charge of −3, it has 4 O at 2.30 to 2.37 Å, where Ge had 4 O at 1.75 Å, and lies 0.3 Å off the site, and 4 O atoms have moved 0.7 to 0.8 Å away from the defect's site. At a charge of −1, it has 5 O at 2.34 to 2.78 Å, where Ge had 4 O at 1.75 Å, and lies 1.2 Å off the site, and 2 O atoms have moved 1.0 to 1.1 Å away from the defect's site, and two O have formed a bond of 1.49 Å. At a charge of +2, with one unpaired electron and 82% of the atoms' spin on two O, it has 4 O at 2.16 to 2.43 Å, where Ge had 4 O at 1.75 Å (of which 2 O are now 2.87 to 3.42 Å away), and lies 2.1 Å off the site, and one O atom has moved 1.8 Å off its site, and two O have formed a bond of 1.21 Å.", "Formation energy, not settled: 6.26 eV with the Fermi level in mid-gap (0.11 eV at the valence-band top and −0.40 eV at the conduction-band bottom), under the conditions of growth that favour the defect most, with chemical potentials, counted from the elements at 0 K, of −2.86 eV for Na and −3.08 eV for Ge, in equilibrium with O₂ gas at 1000 K and 1 bar and solid Na₄Ge₅O₁₂ from OQMD. Where the energy is below zero, the defect would form until it had moved the Fermi level.", "At a charge of 0 the defect can capture an electron from the conduction-band bottom, which frees 3.13 eV. Its luminescence isn't settled, since its levels aren't, so these numbers are only for information. The atoms then move, by 5.1 amu^½ Å in mass-weighted distance, and give 1.95 eV to phonons, so the emission peaks at 1.18 eV. Of that relaxation, 0.36 eV is the correction for the cell's size, mostly for the ions' polarisation beyond it. The motion and its forces are only those within the cell. By the forces that set off that motion, the phonons' mean energy is 71 meV, and so the Huang–Rhys factor is 27. That makes the band 0.88 eV wide at half its height in the cold, and 0.93 eV at 300 K. The two states' parabolas cross 0.18 eV up, which is the classical barrier to capture without light. Any error in HSE06's gap passes into these energies. This capture is at the level (0/−1), 2.36 eV above the valence-band top and 3.13 eV below the conduction-band bottom. That isn't among the levels above, since the state at a charge of 0 misses being stable by 0.16 eV where it comes nearest. In that state, with one unpaired electron and 95% of the atoms' spin on two O, it has 6 O at 2.33 to 2.84 Å, where Ge had 4 O at 1.75 Å (of which 2 O are now 3.28 Å away), and lies 1.7 Å off the site, and 4 O atoms have moved 0.9 to 1.0 Å off their sites, and two O have formed a bond of 1.34 Å.", "At a charge of +1 at least one starting structure didn't settle, or moved atoms too far out for this cell, and is left out. The spin isn't settled, since with no unpaired electrons the charge of +3 lies only about 0.01 eV higher than with two. At a charge of −3 even the tetrahedra far from the defect turn, though they keep their bonds, so the energy there depends more than usual on the cell's size.", "These further numbers aren't settled. Another state at a charge of +1 isn't counted, since a rearrangement reached the far half of the cell. If it is counted, then by r²SCAN's own states, at +3, +2, +1, 0, −1, −2 and −3, (+2/+1) lies 2.43 eV above the valence-band top, and (+1/−1) lies 2.56 eV above the valence-band top.", "The chemical potentials rest on energies at 0 K in r²SCAN, by our DFT code, of the elements, the host and any competing phases, each relaxed within its symmetry and searched for lower magnetic states in small cells. Those phases were picked from lists of known and predicted crystals by earlier calculations and learned potentials' estimates, so one may have been missed. Unmeasured cells that seem to be only the host with a little of the guest weren't counted.", "The potentials depend on a compound of which our lists have no measured structure. If it isn't really so stable, the defect would usually cost less.", "By these energies, which may misrank them, this crystal lies at least 57 meV per atom above another form of its formula. Competing phases that are at least four fifths that formula were raised by as much for that part of their atoms, or that difference would count many times over.", "At a charge of +2 and +3 it has moved so far that it is really an interstitial beside a vacancy.", "This Na has no valence electron left to give once the defect's charge is −3, so at −1 the further holes are on the host's atoms."], "on HSE06": ["The defect's levels aren't settled, since at a charge of +1 a rearrangement reached the far half of the cell. Started from the same rearrangement, the perfect supercell gains nothing that matters in PBEsol, so the rearrangement is the defect's own, and reaches too far for this cell. The study goes on without counting those runs of the defect, so none of the numbers below is settled.", "Our DFT code then relaxed the perfect cell and twelve of the defect's structures in HSE06, on the same lattice. The perfect cell's atoms moved by up to 0.06 Å, which gained 0.86 eV, and the defect's structures were given the same moves beforehand. The valence-band top and the gap of 5.58 eV are HSE06's by our DFT code for the crystal's own cell, whose atoms were relaxed likewise, but on a k-mesh and with its symmetry kept. That widened the gap by 0.10 eV.", "At each structure's end our DFT code searched for a lower electronic state, with the net spin free. The atoms were held in that search, so it can miss a state that is lower only once they have moved. For the states that count it found none more than 0.03 eV lower.", "At a charge of +3 the defect was also relaxed from the structure and spin that it has in DD-RSH-CAM, which gave the state that counts, whose gain on relaxing is from there. At a charge of +2 the defect was also relaxed from the structure and spin that it has in DD-RSH-CAM, which gave the state that counts, whose gain on relaxing is from there. At a charge of −2 the defect was also relaxed from the structure and spin that it has in DD-RSH-CAM, which gave no clearly lower state that it holds tightly.", "It takes more than one electron at once (negative U), and there the charge +1 lies 1.01 eV higher and 0 lies 0.17 eV higher. (−1/−3) lies 3.72 eV above the valence-band top and 1.86 eV below the conduction-band bottom. It takes more than one electron at once (negative U), and there the charge −2 lies 0.22 eV higher.", "At a charge of −3, it has 4 O at 2.19 to 2.37 Å, where Ge had 4 O at 1.72 Å, and lies 0.3 Å off the site, and 4 O atoms have moved 0.7 Å away from the defect's site. At a charge of −1, it has 4 O at 2.33 to 2.56 Å, where Ge had 4 O at 1.72 Å, and lies 1.3 Å off the site, and 2 O atoms have moved 1.1 Å away from the defect's site, and two O have formed a bond of 1.47 Å. At a charge of +2, with one unpaired electron and 97% of the atoms' spin on three O, it has 4 O at 2.15 to 2.44 Å, where Ge had 4 O at 1.72 Å (of which 2 O are now 3.05 to 3.40 Å away), and lies 2.0 Å off the site, and one O atom has moved 1.9 Å off its site, and two O have formed a bond of 1.17 Å.", "The defect's own relaxation in HSE06 gained 0.27 eV at +3, 0.37 eV at +2, 0.22 eV at +1, 0.17 eV at 0, 0.15 eV at −1, 0.09 eV at −2 and 0.40 eV at −3.", "At a charge of 0 the defect can capture an electron from the conduction-band bottom, which frees 3.01 eV. Its luminescence isn't settled, since its levels aren't, so these numbers are only for information. The atoms then move, by 5.0 amu^½ Å in mass-weighted distance, and give 2.20 eV to phonons, so the emission peaks at 0.81 eV. Of that relaxation, 0.38 eV is the correction for the cell's size, mostly for the ions' polarisation beyond it. The motion and its forces are only those within the cell. By the forces that set off that motion, the phonons' mean energy is 78 meV, and so the Huang–Rhys factor is 28. That makes the band 0.98 eV wide at half its height in the cold, and 1.03 eV at 300 K. The two states' parabolas cross 0.07 eV up, which is the classical barrier to capture without light. Any error in HSE06's gap passes into these energies. This capture is at the level (0/−1), 2.57 eV above the valence-band top and 3.01 eV below the conduction-band bottom. That isn't among the levels above, since the state at a charge of 0 misses being stable by 0.17 eV where it comes nearest. In that state, with one unpaired electron and 97% of the atoms' spin on two O, it has 4 O at 2.33 to 2.59 Å, where Ge had 4 O at 1.72 Å (of which 2 O are now 3.24 Å away), and lies 1.8 Å off the site, and 4 O atoms have moved 0.9 to 1.0 Å off their sites, and two O have formed a bond of 1.30 Å.", "At a charge of +1 at least one starting structure didn't settle, or moved atoms too far out for this cell, and is left out. At a charge of −3 even the tetrahedra far from the defect turn, though they keep their bonds, so the energy there depends more than usual on the cell's size.", "These further numbers aren't settled. Another state at a charge of +1 isn't counted, since a rearrangement reached the far half of the cell before the hybrid's own relaxation. If it is counted, then by HSE06's own states, at +3, +2, +1, 0, −1, −2 and −3, the uncounted state at a charge of +1 misses being stable by 0.02 eV.", "At a charge of +2 and +3 it has moved so far that it is really an interstitial beside a vacancy.", "This Na has no valence electron left to give once the defect's charge is −3, so at −1 and +3 the further holes are on the host's atoms."], "on DD-RSH-CAM": ["The defect's levels aren't settled, since at a charge of +1 a rearrangement reached the far half of the cell. Started from the same rearrangement, the perfect supercell gains nothing that matters in PBEsol, so the rearrangement is the defect's own, and reaches too far for this cell. The study goes on without counting those runs of the defect, so none of the numbers below is settled.", "Our DFT code then relaxed the perfect cell and twelve of the defect's structures in DD-RSH-CAM, on the same lattice. The perfect cell's atoms moved by up to 0.12 Å, which gained 3.44 eV, and the defect's structures were given the same moves beforehand. The valence-band top and the gap of 8.38 eV are DD-RSH-CAM's by our DFT code for the crystal's own cell, whose atoms were relaxed likewise, but on a k-mesh and with its symmetry kept. That widened the gap by 0.43 eV. DD-RSH-CAM's share of exact exchange falls from 100% at short range to 34% at long range, which is the inverse of the crystal's electronic permittivity, and is half way between at 0.3 Å.", "At each structure's end our DFT code searched for a lower electronic state, with the net spin free. The atoms were held in that search, so it can miss a state that is lower only once they have moved. At a charge of +3 the state that counts is that search's, with opposed moments and no net spin, and lies 2.01 eV below the state with no net spin from which the search began, which is part of its gain on relaxing.", "At a charge of +3 the defect was also relaxed from the structure and spin that it has in HSE06, which gave no clearly lower state that it holds tightly. At a charge of +2 the defect was also relaxed from the structure and spin that it has in HSE06, which gave no clearly lower state that it holds tightly. At a charge of −2 the defect was also relaxed from the structure and spin that it has in HSE06, which gave no clearly lower state that it holds tightly.", "It takes more than one electron at once (negative U), and there the charge +1 lies 1.45 eV higher and 0 lies 0.42 eV higher. (−1/−3) lies 5.38 eV above the valence-band top and 2.99 eV below the conduction-band bottom. It takes more than one electron at once, but there the charge −2 lies 0.01 eV higher, so near that a negative U isn't shown.", "That puts (+3/+2) 4.13 eV, (+2/−1) 2.97 eV and (−1/−3) 1.96 eV below HSE06's conduction-band bottom.", "At a charge of −3, it has 4 O at 2.17 to 2.40 Å, where Ge had 4 O at 1.70 Å, and lies 0.3 Å off the site, and 4 O atoms have moved 0.7 to 0.8 Å away from the defect's site. At a charge of −1, it has 4 O at 2.34 to 2.54 Å, where Ge had 4 O at 1.70 Å, and lies 1.2 Å off the site, and 2 O atoms have moved 1.1 Å away from the defect's site, and two O have formed a bond of 1.44 Å. At a charge of +2, with one unpaired electron and 97% of the atoms' spin on three O, it has 4 O at 2.15 to 2.45 Å, where Ge had 4 O at 1.70 Å (of which 2 O are now 3.26 to 3.66 Å away), and lies 1.9 Å off the site, and one O atom has moved 2.3 Å off its site, and two O have formed a bond of 1.16 Å. At a charge of +3, it has 5 O at 2.20 to 2.47 Å, where Ge had 4 O at 1.70 Å (of which 1 O is now 2.88 Å away), and lies 2.2 Å off the site, and one O atom has moved 1.7 Å off its site, and two O have formed a bond of 1.24 Å.", "The defect's own relaxation in DD-RSH-CAM gained 3.14 eV at +3, 1.37 eV at +2, 0.84 eV at +1, 0.59 eV at 0, 0.55 eV at −1, 0.69 eV at −2 and 1.01 eV at −3.", "At a charge of −1 the defect can capture a hole from the valence-band top, which frees 4.33 eV. Its luminescence isn't settled, since its levels aren't, so these numbers are only for information. The atoms then move, by 5.0 amu^½ Å in mass-weighted distance, and give 2.08 eV to phonons, so the emission peaks at 2.25 eV. Of that relaxation, 0.33 eV is the correction for the cell's size, mostly for the ions' polarisation beyond it. The motion and its forces are only those within the cell. By the forces that set off that motion, the phonons' mean energy is 60 meV, and so the Huang–Rhys factor is 35. That makes the band 0.83 eV wide at half its height in the cold, and 0.92 eV at 300 K. The two states' parabolas cross 0.61 eV up, which is the classical barrier to capture without light. Any error in DD-RSH-CAM's gap passes into these energies. This capture is at the level (0/−1), 4.33 eV above the valence-band top and 4.05 eV below the conduction-band bottom. That isn't among the levels above, since the state at a charge of 0 misses being stable by 0.42 eV where it comes nearest. In that state, with one unpaired electron and 98% of the atoms' spin on two O, it has 4 O at 2.36 to 2.55 Å, where Ge had 4 O at 1.70 Å (of which 2 O are now 3.29 Å away), and lies 1.8 Å off the site, and 4 O atoms have moved 0.9 to 1.1 Å off their sites, and two O have formed a bond of 1.28 Å.", "At a charge of +1 at least one starting structure didn't settle, or moved atoms too far out for this cell, and is left out. At a charge of −3 even the tetrahedra far from the defect turn, though they keep their bonds, so the energy there depends more than usual on the cell's size.", "These further numbers aren't settled. Another state at a charge of +1 isn't counted, since a rearrangement reached the far half of the cell before the hybrid's own relaxation. If it is counted, then by DD-RSH-CAM's own states, at +3, +2, +1, 0, −1, −2 and −3, the uncounted state at a charge of +1 misses being stable by 0.38 eV.", "At a charge of +3 it has moved so far that it is really an interstitial beside a vacancy.", "This Na has no valence electron left to give once the defect's charge is −3, so at −1 and +3 the further holes are on the host's atoms."]}, "run_times": ["HSE06 single point, with a search for lower states, in our DFT code, 2 runs (72 atoms): 310 to 577 s each on 8 vCPUs (Intel Xeon).", "HSE06 relaxation, with a search for lower states, in our DFT code, 14 runs (72 atoms): 242 to 3,660 s each on 8 vCPUs (AMD EPYC, Intel Xeon).", "HSE06 band edges of the host in our DFT code (9 atoms): 13 s on 16 vCPUs (AMD EPYC).", "HSE06 relaxation of the host's own cell in our DFT code (9 atoms): 27 s on 8 vCPUs (AMD EPYC).", "HSE06 band edges of the host in our DFT code (9 atoms): 71 s on 8 vCPUs (Intel Xeon).", "DD-RSH-CAM single point, with a search for lower states, in our DFT code, 2 runs (72 atoms): 1,223 to 1,303 s each on 8 vCPUs (AMD EPYC, Intel Xeon).", "DD-RSH-CAM relaxation, with a search for lower states, in our DFT code, 14 runs (72 atoms): 369 to 10,088 s each on 8 vCPUs (AMD EPYC, Intel Xeon).", "DD-RSH-CAM band edges of the host in our DFT code (9 atoms): 24 s on 16 vCPUs (AMD EPYC).", "DD-RSH-CAM relaxation of the host's own cell in our DFT code (9 atoms): 123 s on 8 vCPUs (Intel Xeon).", "DD-RSH-CAM band edges of the host in our DFT code (9 atoms): 52 s on 8 vCPUs (Intel Xeon)."]}